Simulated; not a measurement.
{"formula": "Sr(OH)2", "space_group": "Pnma", "property": "electric field gradients and quadrupole couplings", "method": {"name": "r²SCAN", "program": "our DFT code", "known_error": "In our tests on 74 crystals, 83 quadrupole couplings of various elements lay typically 10% from the measured ones, and within 25% four times in five, though small ones can be far off."}, "notes": ["The gradients are for atoms at rest. Vzz is the tensor's principal value of largest size. A coupling is the size of eQVzz/h, for the isotope's tabulated quadrupole moment Q (Stone, IAEA, INDC(NDS)-0833, 2021). A site's number counts its element's sites in the structure's order.", "Our tests had no ²H. Where water or a CH₃, NH₃ or NH₄ group turns, a measured coupling is an average, and can be far smaller.", "The remaining notes are on the crystal's structure and ground state.", "The gap in r²SCAN is typically 20 to 30% too narrow, by our tests."], "values": {"sites": {"Sr": {"Vzz_1e21_V_per_m2": 2.29, "asymmetry": 0.25, "isotope": "87Sr", "quadrupole_coupling_size_MHz": 16.9, "highest_NQR_line_MHz": 2.8}, "O1": {"Vzz_1e21_V_per_m2": 13.7, "asymmetry": 0.04, "Vzz_axis": "along a (towards a neighbouring H)", "isotope": "17O", "quadrupole_coupling_size_MHz": 8.46, "highest_NQR_line_MHz": 2.54}, "O2": {"Vzz_1e21_V_per_m2": 11.9, "asymmetry": 0.02, "Vzz_axis": "towards a neighbouring H", "isotope": "17O", "quadrupole_coupling_size_MHz": 7.37, "highest_NQR_line_MHz": 2.21}, "H1": {"Vzz_1e21_V_per_m2": 3.94, "asymmetry": 0.06, "isotope": "2H", "quadrupole_coupling_size_MHz": 0.272, "highest_NQR_line_MHz": 0.209}, "H2": {"Vzz_1e21_V_per_m2": 4.54, "asymmetry": 0.01, "isotope": "2H", "quadrupole_coupling_size_MHz": 0.313, "highest_NQR_line_MHz": 0.236}}}, "structure": {"cell": {"a": 9.833, "b": 3.915, "c": 6.041}, "sites": [["Sr", "4c", 0.1602, 0.25, 0.102], ["O", "4c", 0.3737, 0.25, 0.8706], ["O", "4c", 0.3939, 0.25, 0.3473], ["H", "4c", 0.4093, 0.25, 0.1885], ["H", "4c", 0.4717, 0.25, 0.8718]], "relaxed_in": "r²SCAN", "starting_structure": "a calculated one from the Materials Project"}, "ground_state": {"method": "r²SCAN", "program": "our DFT code", "energy_above_hull_meV_per_atom": 0, "magnetic_order": "none"}, "notes_on_the_results": {"notes": ["By Löwdin's projections, O1's p orbital along the axis of Vzz holds 1.46 electrons, and the two across it 1.80 each on average; O2's p orbital along the axis of Vzz holds 1.48 electrons, and the two across it 1.79 each on average. These counts move charge from anions to cations, so they compare only between sites with like neighbours, and to about 0.03 electron. In our tests such counts followed large changes of a gradient, but not always those of about 10%.", "The remaining notes are on the crystal's structure and ground state.", "An estimate puts this formula's other structure higher. It rests on a stored DFT result in ABINIT's r²SCAN, shifted by a fit to the scale of our DFT code's r²SCAN. Only the shift depends on a structure that a learned potential relaxed."]}, "run_times": {"this_property": ["Our DFT code, r²SCAN single point with electric field gradients (20 atoms, 168 k-points): 13 s on 4 vCPUs (AMD EPYC).", "Our DFT code, r²SCAN single point (20 atoms, 168 k-points): 24 s on 4 vCPUs (AMD EPYC).", "Together these used 2.5 vCPU-minutes."]}}